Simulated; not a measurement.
{"formula": "BaPd3F9", "space_group": "C222_1", "property": "orbital make-up of the electronic states", "method": {"name": "r²SCAN, with Löwdin's projections of the states", "program": "our DFT code", "known_error": "In our tests on 61 crystals, our DFT code and VASP agreed within 0.05 eV on a centre and 1 point on a share nine times in ten, but another choice of orbitals often changes a share by 10 to 60% of itself, and typically moves a centre by 0.1 eV, or by 0.3 for an early metal's d and 0.7 for a metal's p."}, "notes": ["Our DFT code projects the states on free atoms' orbitals, made orthogonal by Löwdin's method, and our own script averages over energy, so counts and shares are approximate.", "A shell's centre is the mean energy of the middle 80% of its filled states, over all its element's atoms, and its marks are the means around their 10% and 90% points. Its count includes its share of the bonds, so a formally empty shell has one too.", "What a shell has below the lowest energy that is counted, as in the 2s bands of N, O and F, is left out, so its count can be short.", "Energies are from the valence-band top, and states are counted down to −12 eV, or −17 for Ba 5p. A shell may have gaps between its marks, so its centre is a mean and needn't be a level. Weight in a distant band can pull a mark far out, and the centre too.", "The shares of the highest filled and the lowest empty state are means over any states that are degenerate with them. Those within 0.3 eV can differ, since a flatter band nearby can outweigh that state.", "The rest of the states lies in shells that aren't named, such as most elements' outer s, or in no orbital, as between the atoms. Most metals' empty p shells aren't projected on, so their neighbours' counts and shares take in part of that weight.", "The empty d shell of Ba is projected on for the shares, and not for the counts.", "The d shell of Ba is wide enough to take in part of the neighbours' states, so its weight in the filled states can be too high.", "These states are calculated without spin–orbit coupling, which would split Ba 5p.", "The remaining notes are on the crystal's structure and ground state.", "r²SCAN can choose the wrong magnetic order, or give one to a crystal that really has none."], "caution": "The crystal's structure or ground state is in some doubt; see the notes after the results.", "values": {"filled_shells": {"Ba 5p": {"electrons_per_atom": 5.9, "centre_eV": -10.49, "lower_mark_eV": -10.6, "upper_mark_eV": -9.3}, "Pd 4d": {"electrons_per_atom": 8.2, "centre_eV": -2.49, "lower_mark_eV": -6.0, "upper_mark_eV": -0.7}, "F 2p": {"electrons_per_atom": 5.6, "centre_eV": -3.96, "lower_mark_eV": -6.2, "upper_mark_eV": -1.7}}, "shares_within_0.3_eV_of_the_valence_band_top_percent": {"Pd 4d": 56, "F 2p": 39, "Ba 5d": 1, "the rest": 4}, "shares_within_0.3_eV_of_the_conduction_band_bottom_percent": {"Pd 4d": 75, "F 2p": 19, "the rest": 6}, "shares_of_the_highest_filled_state_percent": {"Pd 4d": 53, "F 2p": 42, "Ba 5d": 1, "the rest": 4}, "shares_of_the_lowest_empty_state_percent": {"Pd 4d": 77, "F 2p": 17, "the rest": 6}}, "structure": {"cell": {"a": 8.093, "b": 12.876, "c": 7.939}, "sites": [["Ba", "4b", 0, 0.0993, 0.25], ["Pd", "4b", 0, 0.7981, 0.25], ["Pd", "8c", 0.0948, 0.3995, 0.3905], ["F", "4a", 0.5538, 0, 0], ["F", "8c", 0.0114, 0.2836, 0.9957], ["F", "8c", 0.0055, 0.0844, 0.5769], ["F", "8c", 0.2052, 0.4762, 0.6943], ["F", "8c", 0.2329, 0.2942, 0.2785]], "relaxed_in": "r²SCAN", "starting_structure": "a calculated one from the Alexandria database"}, "ground_state": {"method": "r²SCAN", "program": "our DFT code", "energy_above_hull_meV_per_atom": 85, "magnetic_order": "antiferromagnetic"}, "notes_on_the_results": {"notes": ["The highest energy at which Ba 5p holds most of the states is −10.29 eV, and the next band begins 3.20 eV above that.", "The remaining notes are on the crystal's structure and ground state.", "Without a U, the gap in r²SCAN of a compound with moments on an open d shell can be several times too narrow."]}, "run_times": {"this_property": ["Our DFT code, r²SCAN single point with density of states, 2 runs (52 atoms, 48 k-points, 245-point k-mesh for the density of states, spin-polarised): 6.8 to 6.9 min each on 16 vCPUs (AMD EPYC).", "Of these, the runs added for the analysis of the shells (methods run: r²SCAN) used 1.8 vCPU-hours.", "Of these, the runs added for the analysis of the band edges (methods run: r²SCAN) used 1.8 vCPU-hours.", "A calculation may also rest on runs that weren't added for it."]}}